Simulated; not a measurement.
{"formula": "TaRu", "space_group": "Cmmm", "property": "Mössbauer parameters", "of": {"nucleus": "99Ru"}, "method": {"name": "r²SCAN", "program": "dft", "known_error": "In our tests its isomer shifts missed 11 measured ones by 0.06 mm/s on average, of a range of 1.9."}, "notes": ["The parameters are for atoms at rest. Velocities are for the γ ray of 89.4 keV. The coupling is eQVzz, for the excited level's tabulated quadrupole moment Q of +231 mb (Stone, IAEA, INDC(NDS)-0833, 2021).", "The isomer shift is against Ru metal, from the density at the nucleus by a straight line that is fitted to the measured shifts of 11 sites. Four of those are complex ions, which we calculated in salts of our own choice. We haven't compared this nucleus's calculated couplings with measured ones.", "Spin–orbit coupling is left out, which can move the gradients at and beside Ta. In our tests it moved some heavy elements' by next to nothing, and Bi's in Bi₂Se₃ by over half.", "The remaining notes are on the crystal's structure and ground state.", "A real form can lie above another if it is made at high pressure or temperature. DFT can also misrank two forms, as r²SCAN puts rutile above anatase, and hcp Co above bcc."], "caution": "The crystal's structure or ground state is in some doubt; see the notes after the results.", "structure": {"cell": {"a": 6.122, "b": 6.783, "c": 3.03}, "sites": [["Ta", "4g", 0.2362, 0, 0], ["Ru", "4j", 0, 0.2715, 0.5]], "relaxed_in": "r²SCAN", "starting_structure": "a calculated one from the Alexandria database"}, "values": {"sites": {"Ru": {"isomer_shift_mm_per_s": 0.01, "quadrupole_coupling_mm_per_s": -0.14, "Vzz_1e21_V_per_m2": -1.76, "asymmetry": 0.26, "Vzz_axis": "along b"}}}, "ground_state": {"method": "r²SCAN", "program": "dft", "energy_above_hull_meV_per_atom": 52, "magnetic_order": "none"}, "notes_on_the_results": {"notes": ["By Löwdin's projections, Ru's d orbitals hold 7.33 electrons, and dxy + dx²−y² − (dxz + dyz)/2 − dz² is −0.06, with z along the axis of Vzz. These counts move charge from anions to cations, so they compare only between sites with like neighbours, and to about 0.03 electron. A positive imbalance makes Vzz more positive, but uneven p orbitals, which aren't counted, often outweigh it.", "The remaining notes are on the crystal's structure and ground state.", "The crystal lies 52 meV per atom above another structure of this formula, one from our own calculations in space group P2/m."]}, "run_times": {"this_property": ["r²SCAN single point with electric field gradients, 2 runs (4 atoms): 12 s (16,200 k-points) and 15 s (6,300 k-points) on 16 vCPUs.", "r²SCAN single point (4 atoms, 3,388 k-points): 32 s on 4 vCPUs (Intel Xeon).", "Together these used 9.3 vCPU-minutes."]}}